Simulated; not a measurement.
{"formula": "Ti2IrGa", "space_group": "Cmmm", "property": "plasma frequency and Fermi velocity", "method": {"name": "r²SCAN", "program": "The DFT code and BoltzTraP2 26.3.1", "known_error": "In our tests on 28 metals, its plasma frequencies missed the measured ones by 13% in the median and were mostly too high, most of all in the magnets Fe and FeSn, at 1.7 and 2.6 times the measured."}, "notes": ["BoltzTraP2 interpolated the bands from 1935 irreducible k-points. The sums over the Fermi surface are at 300 K, without spin–orbit coupling. The plasma frequency is Drude's, unscreened. All electrons are taken to have one mean free path λ, which isn't calculated. Correlations that make electrons heavier are left out.", "These are the figures of the magnetic order that is given, and can change much with that order."], "caution": "The crystal's structure or ground state is in some doubt; see the notes after the results.", "structure": {"cell": {"a": 5.55, "b": 7.543, "c": 2.888}, "sites": [["Ti", "4e", 0.25, 0.25, 0], ["Ir", "2c", 0.5, 0, 0.5], ["Ga", "2d", 0, 0, 0.5]], "relaxed_in": "r²SCAN", "starting_structure": "a calculated one from the Open Quantum Materials Database"}, "values": {"plasma_frequency_eV": 4.3, "rms_fermi_velocity_1e5_m_per_s": 4.1, "resistivity_times_mean_free_path_1e-16_ohm_m2": 11.8, "lowest_plasma_frequency_eV": 3.24, "highest_plasma_frequency_eV": 5.32, "resistivity_times_mean_free_path_along_best_axis_1e-16_ohm_m2": 7.96, "resistivity_times_mean_free_path_along_worst_axis_1e-16_ohm_m2": 20.3}, "ground_state": {"method": "r²SCAN", "program": "dft", "energy_above_hull_meV_per_atom": 35, "magnetic_order": "antiferromagnetic"}, "notes_on_the_results": {"notes": ["The plasma frequency is 5.32 eV along a, 4.08 along b and 3.24 along c, with a root mean square of 4.30. On their own k-mesh, these sums have 0.64 states per eV and atom at the Fermi level.", "The resistivity times λ is 7.96 × 10⁻¹⁶ Ω m² along a, 12.7 along b and 20.3 along c, with a harmonic mean of 11.8.", "The remaining notes are on the crystal's structure and ground state.", "DFT often gives a metal weak moments that the real one lacks, so this one's may not be real."]}, "run_times": {"this_property": ["r²SCAN single point with band energies, 9 runs (8 atoms, 1,764 k-points, spin-polarised): from 31 s (bands at 300 k-points) to 40 s (bands at 320 k-points) on 16 vCPUs (AMD EPYC), summing to 5.4 min.", "BoltzTraP2, band interpolation and Boltzmann transport, 4 runs (8 atoms, 16 bands): from 8 s (120 irreducible k-points) to 39 s (1,935 irreducible k-points) on 4 vCPUs (AMD EPYC), summing to 65 s.", "Together these used 91 vCPU-minutes."]}}